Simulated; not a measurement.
{"formula": "MgAlBO4", "space_group": "Pnma", "property": "Raman spectrum", "method": {"name": "harmonic modes at Γ, from force constants, Born charges and Raman tensors by perturbation theory in r²SCAN, with Placzek's formula for a powder's areas at 532 nm and 300 K, off resonance", "program": "The DFT code, with our own scripts for the modes, their symmetries and their areas", "known_error": "In our tests on 40 insulators, half of 110 measured Raman lines were met within 1.4%, and nine in ten within 7%; the line of largest area was the one that is measured strongest in 8 of 10 crystals (whose spectra we took from memory), and no efficiency was set against a measured one."}, "notes": ["Strongest means of largest area. Widths aren't calculated, and a narrow line may stand taller.", "Only a few kinds of bond are examined in naming a mode's motion, so it may also stretch others.", "The remaining notes are on the crystal's structure and ground state.", "The gap in r²SCAN is typically 20 to 30% too narrow, by our tests."], "caution": "Some of these results are doubtful; see the notes after them.", "values": {"lines_allowed_by_symmetry": 36, "strongest_line_cm-1": 749, "strongest_line_percent_of_area": 15, "strongest_line_efficiency_1e-9_per_cm_per_sr": 4.7, "total_efficiency_1e-9_per_cm_per_sr": 31, "lines": [{"frequency_cm-1": 226, "symmetry": "B3g", "area_percent_of_strongest": 1, "kinetic_energy_and_motion": "Mg 68%, O 28%"}, {"frequency_cm-1": 233, "symmetry": "Ag", "area_percent_of_strongest": "<1", "kinetic_energy_and_motion": "Mg 69%, O 28%"}, {"frequency_cm-1": 274, "symmetry": "B2g", "area_percent_of_strongest": "<1", "kinetic_energy_and_motion": "Mg 59%, O 30%"}, {"frequency_cm-1": 293, "symmetry": "Ag", "area_percent_of_strongest": 4, "kinetic_energy_and_motion": "Mg 61%, O 28%"}, {"frequency_cm-1": 318, "symmetry": "B1g", "area_percent_of_strongest": 4, "kinetic_energy_and_motion": "Mg 54%, O 38%"}, {"frequency_cm-1": 329, "symmetry": "B2g", "area_percent_of_strongest": 3, "kinetic_energy_and_motion": "Mg 51%, O 44%"}, {"frequency_cm-1": 374, "symmetry": "Ag", "area_percent_of_strongest": 49, "kinetic_energy_and_motion": "O 76%, Mg 15%; shifts BO₄ groups"}, {"frequency_cm-1": 382, "symmetry": "B3g", "area_percent_of_strongest": 1, "kinetic_energy_and_motion": "O 93%; turns BO₄ groups"}, {"frequency_cm-1": 384, "symmetry": "B2g", "area_percent_of_strongest": 2, "kinetic_energy_and_motion": "O 89%; shifts BO₄ groups"}, {"frequency_cm-1": 385, "symmetry": "B1g", "area_percent_of_strongest": 16, "kinetic_energy_and_motion": "O 68%, Mg 27%"}, {"frequency_cm-1": 400, "symmetry": "Ag", "area_percent_of_strongest": 19, "kinetic_energy_and_motion": "O 57%, Mg 39%"}, {"frequency_cm-1": 405, "symmetry": "B3g", "area_percent_of_strongest": "<1", "kinetic_energy_and_motion": "O 74%, Mg 17%"}, {"frequency_cm-1": 411, "symmetry": "Ag", "area_percent_of_strongest": 15, "kinetic_energy_and_motion": "O 91%"}, {"frequency_cm-1": 416, "symmetry": "B1g", "area_percent_of_strongest": 6, "kinetic_energy_and_motion": "O 84%; turns BO₄ groups"}, {"frequency_cm-1": 420, "symmetry": "B2g", "area_percent_of_strongest": 19, "kinetic_energy_and_motion": "O 74%, Mg 23%"}, {"frequency_cm-1": 466, "symmetry": "B1g", "area_percent_of_strongest": 2, "kinetic_energy_and_motion": "O 87%; turns BO₄ groups"}, {"frequency_cm-1": 466, "symmetry": "B2g", "area_percent_of_strongest": 17, "kinetic_energy_and_motion": "O 75%, Mg 25%"}, {"frequency_cm-1": 470, "symmetry": "B3g", "area_percent_of_strongest": "<1", "kinetic_energy_and_motion": "O 84%"}, {"frequency_cm-1": 482, "symmetry": "Ag", "area_percent_of_strongest": 73, "kinetic_energy_and_motion": "O 78%, B 15%"}, {"frequency_cm-1": 494, "symmetry": "B2g", "area_percent_of_strongest": 45, "kinetic_energy_and_motion": "O 54%, Mg 28%, B 18%"}, {"frequency_cm-1": 526, "symmetry": "B1g", "area_percent_of_strongest": 3, "kinetic_energy_and_motion": "O 99%; bends BO₄ groups"}, {"frequency_cm-1": 555, "symmetry": "B3g", "area_percent_of_strongest": 11, "kinetic_energy_and_motion": "O 99%; bends BO₄ groups"}, {"frequency_cm-1": 610, "symmetry": "B2g", "area_percent_of_strongest": 8, "kinetic_energy_and_motion": "O 87%"}, {"frequency_cm-1": 610, "symmetry": "Ag", "area_percent_of_strongest": 54, "kinetic_energy_and_motion": "O 94%; bends BO₄ groups"}, {"frequency_cm-1": 708, "symmetry": "B3g", "area_percent_of_strongest": 19, "kinetic_energy_and_motion": "O 99%; bends BO₄ groups"}, {"frequency_cm-1": 711, "symmetry": "B1g", "area_percent_of_strongest": 5, "kinetic_energy_and_motion": "O 99%; bends BO₄ groups"}, {"frequency_cm-1": 749, "symmetry": "Ag", "area_percent_of_strongest": 100, "kinetic_energy_and_motion": "O 62%, B 38%"}, {"frequency_cm-1": 783, "symmetry": "B2g", "area_percent_of_strongest": "<1", "kinetic_energy_and_motion": "O 68%, B 32%"}, {"frequency_cm-1": 795, "symmetry": "Ag", "area_percent_of_strongest": 14, "kinetic_energy_and_motion": "O 90%; bends BO₄ groups"}, {"frequency_cm-1": 803, "symmetry": "B2g", "area_percent_of_strongest": "<1", "kinetic_energy_and_motion": "O 89%; bends BO₄ groups"}, {"frequency_cm-1": 863, "symmetry": "Ag", "area_percent_of_strongest": 96, "kinetic_energy_and_motion": "O 73%, B 26%; stretches B–O"}, {"frequency_cm-1": 874, "symmetry": "B2g", "area_percent_of_strongest": 2, "kinetic_energy_and_motion": "O 70%, B 27%; stretches B–O"}, {"frequency_cm-1": 945, "symmetry": "B3g", "area_percent_of_strongest": 18, "kinetic_energy_and_motion": "B 78%, O 22%; stretches B–O antisymmetrically"}, {"frequency_cm-1": 999, "symmetry": "B1g", "area_percent_of_strongest": 18, "kinetic_energy_and_motion": "B 74%, O 24%; stretches B–O antisymmetrically"}, {"frequency_cm-1": 1045, "symmetry": "Ag", "area_percent_of_strongest": 44, "kinetic_energy_and_motion": "B 77%, O 22%; stretches B–O antisymmetrically"}, {"frequency_cm-1": 1055, "symmetry": "B2g", "area_percent_of_strongest": "<1", "kinetic_energy_and_motion": "B 78%, O 22%; stretches B–O antisymmetrically"}], "optical_modes_by_where_symmetry_allows_them": {"Raman": "11Ag + 7B1g + 11B2g + 7B3g", "infrared": "13B1u + 9B2u + 13B3u", "neither Raman nor infrared": "10Au"}, "mean_electronic_permittivity": 2.82}, "structure": {"cell": {"a": 9.867, "b": 5.673, "c": 4.325}, "sites": [["Mg", "4c", 0.2243, 0.25, 0.4858], ["Al", "4a", 0, 0, 0], ["B", "4c", 0.4128, 0.25, 0.9086], ["O", "4c", 0.056, 0.25, 0.756], ["O", "4c", 0.4193, 0.25, 0.2404], ["O", "8d", 0.1489, 0.5387, 0.2649]], "relaxed_in": "r²SCAN", "starting_structure": "a measured one from the Crystallography Open Database"}, "ground_state": {"method": "r²SCAN", "program": "dft", "energy_above_hull_meV_per_atom": 0, "magnetic_order": "none"}, "notes_on_the_results": {"notes": ["The line at 863 cm⁻¹ is 96% as strong as the strongest, so a small error could make them change places.", "In the vibration at 749 cm⁻¹, with the largest move of an atom taken as 0.1 Å, the first-order changes of length include −0.01 to +0.13 Å for B–O (1.44 to 1.58 Å long, and changing most at 1.58), −0.02 to +0.03 Å for Al–O (1.85 to 1.98 Å long) and −0.05 to +0.03 Å for Mg–O (2.03 to 2.20 Å long, and changing most at 2.03).", "For the three strongest lines, the sites with at least 15% of the kinetic energy are: O3 (39%), B (38%) and O1 (15%) in the Ag line at 749 cm⁻¹; O3 (53%) and B (26%) in the Ag line at 863 cm⁻¹; O1 (54%), O3 (23%) and B (15%) in the Ag line at 482 cm⁻¹. An element's sites are numbered in the structure's order.", "A separate calculation of its harmonic spectrum, by frozen waves, found no imaginary mode at its own wavevectors."]}, "run_times": {"this_property": ["r²SCAN DFPT Γ-point phonons, permittivity and Born charges with their ground state (28 atoms, 40 k-points, further k-points of its own for the field's response): 66 s on 16 vCPUs (Intel Xeon).", "r²SCAN DFPT Raman tensors and χ⁽²⁾ with their ground state (28 atoms, 24 k-points, 60-point k-mesh for the density and further k-points of its own for the field's response): 75 s on 16 vCPUs (Intel Xeon).", "Together these used 38 vCPU-minutes."]}}